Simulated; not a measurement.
{"property": "migration barrier of a dopant or an impurity", "host": "C", "host_structure": "diamond-cubic", "guest": "Ag", "defect": "interstitial Ag", "charge": 1, "unpaired_electrons": 0, "choice_of_charge": "A rough first look in r²SCAN tried the charges +2, +1 and 0. This one was taken as the lowest of those over part of the gap. It needn't be the stable one at a given Fermi level.", "definition": "The highest point of the lowest path that was found on which the guest can travel without end in at least one direction, counted from the defect's lowest form (a form is a relaxed local minimum), at a fixed charge and spin. As for diffusion in equilibrium, the path needn't pass through that form, though a guest that starts there has to get out of it first. The guest may take a host atom's site while that atom stays beside it (within 3.3 Å for the lowest form, unless the path has a lower one, and about 4.7 Å on the way, or 0.3 Å more in the larger cell). It leaves out the energy to form the defect, and any trapping at others.", "method": "Plane-wave PAW DFT in our DFT code, on the host's r²SCAN lattice, with the supercell fixed and all atoms free. Forms were relaxed from many starts and joined by climbing-image elastic bands, in r²SCAN at 420 eV, in 128 sites with one mean-value k-point. The search then went on from its low forms and hops in 432 sites with the Γ point. In all it took 121 relaxations and 118 bands in r²SCAN. r²SCAN's barrier is from single points on the deciding structures, at 520 eV with one mean-value k-point. HSE06's adds to each of those the change from r²SCAN to HSE06 in the 128-site cell, where both relaxed the forms and the bands. HSE06 had no search of its own. The barrier has no spin polarisation. Single points at 420 eV, with the searches' k-points, then tested the lowest form and the highest saddle against r²SCAN's triplet and, if that lay under 2.5 eV above, against a start with opposite spins. Warnings about magnetism can come from those. A charged cell has a uniform background, and no correction, which would nearly cancel in a barrier. There is no zero-point, thermal, spin–orbit or added dispersion term.", "known_errors": "Against measured barriers of interstitials, r²SCAN missed 13 in covalent semiconductors, mostly silicon, by 0.11 eV on average (at worst 0.75 too low); 5 of H, Li and He in TiO₂, SnO₂ and In₂O₃ by 0.42 eV on average (at worst 1.15 too low); and 10 loosely measured ones, most in nitrides, by 0.43 eV on average (at worst 1.15 too low). HSE06 did about as well. None was of a halogen or in HfO₂, ZrO₂ or Al₂O₃, and a measured barrier can include trapping or be along a harder direction. The search can miss a lower form or path. A second one, with other random starts and twice the effort, moved 3 of 97 barriers by over 0.1 eV. VASP, on the same structures, came within 0.02 eV of 18 r²SCAN barriers of closed-shell defects in hosts with a gap, on average, and 0.11 at worst.", "migration_barrier_eV": {"r2SCAN": 4.23, "HSE06": 3.83}, "r2SCAN_barrier_is_for_travel": "in all three dimensions", "directions": {"about": "These are r²SCAN's as relaxed, and those by extent count from form A. Directions and planes are in the conventional cell, and stand for their equivalents, which together may span more dimensions than one path does. All but the lowest had a lighter search, and so are upper bounds.", "r2SCAN_barriers_by_extent_of_travel_eV": {"in all three dimensions": 4.33}, "if_it_never_rests_on_a_host_site": {"r2SCAN_barrier_eV": 2.15, "from_a_form_whose_r2SCAN_energy_is_eV": 2.18, "which_is": "Ag between the sites. Nearest to the guest are 2 C at 1.78 to 1.81 Å and 7 C at 2.03 to 2.18 Å."}}, "path": {"about": "Structures and energies here are r²SCAN's as relaxed, before the final single points, and energies count from form A. A letter stands for all of a form's copies by symmetry, and a hop may be taken either way. Up to five of the lowest forms are listed, with those on the path. Other atoms than those named may lie well off their sites.", "forms": {"A": {"r2SCAN_energy_eV": 0.0, "is": "Ag 0.4 Å from a site of C, with a displaced C atom 2.4 Å from it. Nearest to the guest are 5 C at 1.93 to 2.01 Å and 1 C at 2.40 Å."}, "B": {"r2SCAN_energy_eV": 0.4, "is": "Ag on a site of C, with a displaced C atom 2.5 Å from it. Nearest to the guest are 5 C at 1.89 to 2.04 Å."}, "C": {"r2SCAN_energy_eV": 0.64, "is": "Ag 0.5 Å from a site of C, with a displaced C atom 2.0 Å from it. Nearest to the guest are 5 C at 1.94 to 2.02 Å and 3 C at 2.25 to 2.38 Å."}, "D": {"r2SCAN_energy_eV": 1.89, "is": "Ag on a site of C, with a displaced C atom 2.0 Å from it. Nearest to the guest are 5 C at 1.87 to 1.98 Å."}, "E": {"r2SCAN_energy_eV": 2.18, "is": "Ag between the sites. Nearest to the guest are 2 C at 1.78 to 1.81 Å and 7 C at 2.03 to 2.18 Å."}, "F": {"r2SCAN_energy_eV": 2.68, "is": "Ag between the sites. Nearest to the guest are 6 C at 1.86 to 1.87 Å and 2 C at 2.31 Å."}}, "hops": [{"hop": 1, "between": ["F", "F"], "largest_moves": "Ag by 1.3 Å", "r2SCAN_energies_along_it_eV": [2.68, 3.25, 4.33, 3.25, 2.68], "is_the_highest": true}], "a_sequence_of_hops_that_repeats": [1], "at_the_highest_saddle": "Nearest to the guest are 7 C at 1.77 to 1.94 Å and 2 C at 2.15 Å.", "r2SCAN_top_of_the_lowest_path_found_that_passes_through_A_as_relaxed_eV": 4.9}, "r2SCAN_as_relaxed_by_sites_in_the_supercell_eV": {"128": 4.07, "432": 4.33, "128, for the larger cell's form and saddle": 4.07}, "structures": {"about": "The cells are the host's r²SCAN ones. The atoms are those within 4.5 Å of the guest, in Å from it, as r²SCAN relaxed them. The saddle needn't lie beside the lowest form.", "space_group": "Fd-3m (227)", "conventional_cell_ang": [[3.56, 0.0, 0.0], [0.0, 3.56, 0.0], [0.0, 0.0, 3.56]], "supercell_ang": [[0.0, 10.68, 10.68], [10.68, 0.0, 10.68], [10.68, 10.68, 0.0]], "lowest_form": ["Ag 0.00 0.00 0.00", "C -1.24 1.25 -0.80", "C -1.24 -0.80 1.25", "C 0.81 1.26 1.26", "C 1.33 -1.36 0.64", "C 1.33 0.64 -1.36", "C -0.24 -1.69 -1.69", "C 1.73 -1.57 -0.61", "C 1.73 -0.61 -1.57", "C -2.03 -1.60 0.23", "C -2.02 0.23 -1.60", "C 1.59 0.30 2.12", "C 1.59 2.12 0.30", "C -0.30 -1.61 2.11", "C -0.30 2.11 -1.61", "C -1.09 -2.47 -0.67", "C -1.09 -0.67 -2.47", "C 2.44 -0.59 1.25", "C 2.44 1.25 -0.59", "C 0.62 1.24 -2.47", "C 0.62 -2.47 1.24", "C -0.23 2.02 2.02", "C -2.03 2.02 0.20", "C -2.03 0.20 2.02", "C -2.89 -0.68 -0.68", "C 0.65 -0.66 2.95", "C 0.65 2.95 -0.66", "C -2.90 1.10 1.10", "C -1.12 2.90 1.10", "C -1.12 1.10 2.90", "C 3.30 0.23 0.23", "C -0.20 0.22 -3.34", "C -0.20 -3.34 0.22", "C 0.67 -2.56 -2.56", "C 2.57 -0.91 -2.63", "C 2.57 -2.63 -0.91", "C -3.78 0.21 0.21", "C -0.23 0.22 3.80", "C -0.23 3.81 0.22", "C -2.91 1.10 -2.49", "C -2.91 -2.49 1.10", "C 2.48 1.15 2.96", "C 2.48 2.96 1.15", "C -1.15 -2.49 2.96", "C -1.15 2.96 -2.49", "C 1.57 -1.69 -3.47", "C 1.57 -3.47 -1.69", "C 0.67 2.91 2.91", "C -2.92 -0.68 2.91", "C -2.92 2.91 -0.68", "C 3.34 2.03 -1.55", "C 3.34 -1.55 2.03", "C -2.00 -1.58 -3.37", "C -2.00 -3.37 -1.58", "C 1.55 -3.36 2.03", "C 1.55 2.03 -3.36", "C 3.49 -1.72 -1.72", "C 4.22 -0.71 -0.71", "C 0.68 -4.26 -0.69", "C 0.68 -0.69 -4.26", "C -3.78 -1.57 -1.57", "C 1.55 -1.56 3.80", "C 1.55 3.80 -1.56", "C 3.35 2.02 2.02", "C -2.01 -3.36 2.00", "C -2.01 2.00 -3.36"], "highest_saddle": ["Ag 0.00 0.00 0.00", "C -1.19 0.54 -1.19", "C 0.38 1.78 0.38", "C 1.25 0.72 1.25", "C -1.92 -0.19 -0.06", "C -0.06 -0.19 -1.92", "C -0.60 -1.37 1.24", "C 1.24 -1.37 -0.60", "C 0.24 -0.32 2.11", "C 2.11 -0.32 0.24", "C 0.26 -2.22 0.26", "C -0.69 2.46 1.11", "C 1.11 2.46 -0.69", "C -2.55 0.64 1.01", "C 1.01 0.64 -2.55", "C -1.58 1.49 1.93", "C 1.93 1.49 -1.58", "C -1.74 1.66 -1.74", "C -2.60 -1.23 -0.77", "C -0.77 -1.23 -2.60", "C 2.87 0.60 -0.70", "C -0.70 0.60 2.87", "C -1.62 -2.08 -1.62", "C -0.70 -2.98 -0.70", "C 2.07 1.55 2.07", "C 1.99 -2.10 -1.61", "C -1.61 -2.10 2.00", "C 1.13 -1.20 2.92", "C 2.92 -1.20 1.12", "C 1.12 -3.05 1.12", "C 2.00 -2.09 2.00", "C -2.54 2.45 -0.74", "C -0.74 2.45 -2.54", "C -1.60 3.30 0.17", "C 0.17 3.30 -1.60", "C -2.60 0.62 -2.60", "C -3.43 1.54 0.15", "C 0.15 1.54 -3.43", "C -3.47 -0.29 -1.67", "C -1.67 -0.29 -3.47", "C 0.19 3.33 2.01", "C 2.01 3.33 0.19", "C 1.94 -0.28 -3.39", "C -3.39 -0.28 1.94", "C 1.09 2.42 2.90", "C 2.90 2.42 1.09", "C -2.49 -1.17 2.85", "C 2.85 -1.17 -2.49", "C -3.42 -2.09 0.17", "C 0.17 -2.09 -3.42", "C -2.50 -2.96 1.07", "C 1.07 -2.96 -2.50", "C 0.19 1.51 3.76", "C 3.76 1.51 0.19", "C -1.60 -0.28 3.75", "C 3.75 -0.28 -1.60", "C 2.91 0.62 2.91", "C -1.60 -3.86 0.18", "C 0.18 -3.86 -1.60", "C 2.88 -2.99 -0.70", "C -0.70 -2.99 2.88", "C 2.00 -0.28 3.78", "C 3.78 -0.28 2.00", "C -0.71 4.19 -0.71", "C 0.19 -2.08 3.77", "C 3.77 -2.08 0.19", "C 0.19 -3.89 1.99", "C 1.99 -3.89 0.19", "C -4.31 0.62 -0.74", "C -0.74 0.62 -4.31", "C -2.49 2.38 2.84", "C 2.84 2.38 -2.49", "C 1.08 4.20 1.08"]}, "warnings_in_any_run_including_those_set_aside": {"cutoff_below_recommended": "The cutoff of 420 eV is below the recommended 500 eV.", "lost_moment": "An atom or the cell lost its initial magnetic moment.", "neb_end_point": "The last end point has a residual force of 0.18 eV/Å, so the barrier from this end point is underestimated.", "barrier_in_doubt": "The path is highest at an end point, so it has no barrier, to the accuracy of force_tolerance."}, "run_times": ["a first look at one charge, with several r²SCAN relaxations side by side, in our DFT code (129 atoms): 148 s on 16 vCPUs (AMD EPYC).", "a stretch of the search, which is many r²SCAN relaxations and elastic bands, in our DFT code, 4 runs (129 to 433 atoms): 211 to 6,884 s each on 16 vCPUs (AMD EPYC).", "r²SCAN single point, in our DFT code, 2 runs (129 atoms): 14 to 15 s each on 16 vCPUs (AMD EPYC).", "r²SCAN single point, at the higher cutoff and on the finer mesh, in our DFT code, 2 runs (433 atoms): 64 to 98 s each on 16 vCPUs (AMD EPYC).", "relaxations in r²SCAN and then in HSE06, in our DFT code (129 atoms): 76 s on 16 vCPUs (AMD EPYC).", "elastic bands in r²SCAN and then in HSE06, with their ends' relaxations, in our DFT code (129 atoms): 293 s on 16 vCPUs (AMD EPYC).", "HSE06 single point, in our DFT code (129 atoms): 33 s on 16 vCPUs (AMD EPYC).", "r²SCAN single points that test a closed shell against spin-polarised states, in our DFT code (433 atoms): 317 s on 16 vCPUs (AMD EPYC).", "r²SCAN and HSE06 single points that test a closed shell against spin-polarised states, in our DFT code, 2 runs (129 atoms): 205 to 257 s each on 16 vCPUs (AMD EPYC)."]}